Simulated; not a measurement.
{"formula": "KCoCl3", "space_group": "P6_3/mmc", "property": "Bader charges", "method": {"name": "r²SCAN+U (U = 2.3 eV on Co), with Bader's analysis of the density", "program": "our DFT code", "known_error": "In our tests on over 100 crystals, our DFT code's and VASP's mean charges of an element differed by 0.01 e in the median, and by about 0.3 e at most, in perchlorates, where our DFT code's match a calculation with all the electrons."}, "notes": ["A Bader charge is not an oxidation state: in a salt it's usually smaller, and in an alloy it also counts how the atoms share the space.", "Our own script averages the atoms' charges, and gives any maximum of the density on a bond between two like atoms of a non-metal or metalloid to those atoms.", "The remaining notes are on the crystal's structure and ground state.", "In our tests on five chlorides and bromides, the gap in r²SCAN with a U was up to 1.5 eV too narrow.", "r²SCAN+U can choose the wrong magnetic order, or give one to a crystal that really has none."], "caution": "The crystal's structure or ground state is in some doubt; see the notes after the results.", "structure": {"cell": {"a": 6.929, "c": 5.931}, "sites": [["K", "2c", "1/3", "2/3", 0.25], ["Co", "2a", 0, 0, 0], ["Cl", "6h", 0.8375, 0.675, 0.25]], "relaxed_in": "r²SCAN+U (U = 2.3 eV on Co)", "starting_structure": "a calculated one from the Open Quantum Materials Database"}, "values": {"mean_charges_e": {"K": 0.9, "Co": 1.25, "Cl": -0.72}, "mean_basin_volumes_Å3": {"K": 23.0, "Co": 10.3, "Cl": 30.0}}, "ground_state": {"method": "r²SCAN+U", "program": "our DFT code", "energy_above_hull_meV_per_atom": 22, "magnetic_order": "antiferromagnetic"}, "notes_on_the_results": {"notes": ["The remaining notes are on the crystal's structure and ground state.", "Another structure of this formula, one built by analogy with a form of KMnCl₃, in space group Pnma, lies 22 meV per atom below the crystal."]}, "run_times": {"this_property": ["Our DFT code, r²SCAN+U single point with Bader charges (20 atoms, 126 k-points, spin-polarised): 35 s on 16 vCPUs (Intel Xeon)."]}}